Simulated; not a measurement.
{"formula": "ZnWO4", "space_group": "P2/c", "property": "the optical frequencies, with the atoms that move in each", "method": {"name": "lattice dynamics at Γ, starting from the crystal as relaxed in LDA", "program": "our DFT code", "run_in": "LDA", "as_run": ["Our DFT code calculated the vibrations at Γ by perturbation theory in LDA, for the relaxed crystal."], "in_general": "The harmonic frequencies at the zone centre of the primitive cell are calculated in the ground state's own method and magnetic order, for a metal or an insulator. They leave out the longitudinal shift, anharmonicity and the rest of the zone, so they can't show that a crystal is stable. Against 15 or more crystals' measurements, r²SCAN's and HSE06's highest frequency was typically 2 or 3% off, more if soft. Our DFT code gives the force constants, or VASP the forces on displaced atoms, from which our own scripts take them. The scripts impose the crystal's symmetry and the acoustic sum rule, and find the modes."}, "notes": ["Our DFT code calculated the vibrations at Γ by perturbation theory in LDA, for the relaxed crystal."], "structure": {"cell": {"a": 4.606, "b": 5.642, "c": 4.867, "beta": 90.37}, "sites": [["Zn", "2e", 0, 0.1755, 0.25], ["W", "2f", 0.5, 0.6817, 0.25], ["O", "4g", 0.2409, 0.1219, 0.5962], ["O", "4g", 0.2814, 0.394, 0.0672]], "relaxed_in": "LDA", "starting_structure": "a measured one from the Crystallography Open Database"}, "values": {"lowest_optical_vibration_at_Γ_in_cm⁻¹": 95, "highest_vibration_at_Γ_without_the_longitudinal_shift_in_cm⁻¹": 897}, "notes_on_the_results": {"notes": ["Optical vibrations at Γ in cm⁻¹, each with the element that has the largest share of its kinetic energy: 95 (79% W), 125 (51% Zn), 148 (50% Zn), 150 (74% Zn), 171 (78% Zn), 171 (69% Zn), 183 (73% Zn), 191 (75% O), 206 (47% Zn), 239 (86% O), 262 (85% O), 277 (98% O), 278 (39% W), 280 (61% O), 312 (97% O), 315 (91% O), 338 (98% O), 338 (93% O), 364 (92% O), 400 (98% O), 433 (99% O), 467 (98% O), 513 (98% O), 521 (96% O), 548 (100% O), 551 (89% O), 664 (96% O), 667 (97% O), 711 (97% O), 758 (90% O), 791 (92% O), 854 (99% O), 897 (97% O). In a polar crystal these are the transverse frequencies.", "Each element's frequency in cm⁻¹, if one of its atoms moved in every primitive cell, all in step, with the other atoms held, as a root mean square over sites and directions: Zn 180, W 252 and O 517. The root mean square of all the frequencies at Γ, with the three acoustic ones as zero, is 441 cm⁻¹."]}, "run_times": {"this_calculation": ["Our DFT code, LDA DFPT Γ-point phonons with their ground state (12 atoms, 108 k-points): 45 s on 16 vCPUs (Intel Xeon)."]}}